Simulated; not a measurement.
{"formula": "RbGaCl4", "space_group": "Pnma", "property": "orbital make-up of the electronic states", "method": {"name": "r²SCAN+rVV10, with Löwdin's projections of the states", "program": "our DFT code", "known_error": "In our tests on 61 crystals, our DFT code and VASP agreed within 0.05 eV on a centre and 1 point on a share nine times in ten, but another choice of orbitals often changes a share by 10 to 60% of itself, and typically moves a centre by 0.1 eV, or by 0.3 for an early metal's d and 0.7 for a metal's p."}, "notes": ["Our DFT code projects the states on free atoms' orbitals, made orthogonal by Löwdin's method, and our own script averages over energy, so counts and shares are approximate.", "A shell's centre is the mean energy of the middle 80% of its filled states, over all its element's atoms, and its marks are the means around their 10% and 90% points. Its count includes its share of the bonds, so a formally empty shell has one too.", "Energies are from the valence-band top, and states are counted down to −17 eV. A shell may have gaps between its marks, so its centre is a mean and needn't be a level. Weight in a distant band can pull a mark far out, and the centre too.", "The shares of the highest filled and the lowest empty state are means over any states that are degenerate with them. Those within 0.3 eV can differ, since a flatter band nearby can outweigh that state.", "The rest of the states lies in shells that aren't named, such as most elements' outer s, or in no orbital, as between the atoms. At the lowest empty state it is so large that the named shells are a poor description. Most metals' empty p shells aren't projected on, so their neighbours' counts and shares take in part of that weight.", "These states are calculated without spin–orbit coupling, which would split Rb 4p.", "The remaining notes are on the crystal's structure and ground state.", "The gap of a halide in r²SCAN+rVV10 is typically 25 to 35% too narrow, by our tests."], "values": {"filled_shells": {"Rb 4p": {"electrons_per_atom": 6.0, "centre_eV": -8.27, "lower_mark_eV": -8.3, "upper_mark_eV": -8.2}, "Ga 4s": {"electrons_per_atom": 0.8, "centre_eV": -7.44, "lower_mark_eV": -14.2, "upper_mark_eV": -4.7}, "Ga 4p": {"electrons_per_atom": 1.5, "centre_eV": null, "lower_mark_eV": null, "upper_mark_eV": -1.9}, "Cl 3p": {"electrons_per_atom": 5.5, "centre_eV": -1.08, "lower_mark_eV": -3.1, "upper_mark_eV": -0.2}}, "shares_within_0.3_eV_of_the_valence_band_top_percent": {"Cl 3p": 99, "the rest": 1}, "shares_within_0.3_eV_of_the_conduction_band_bottom_percent": {"Ga 4s": 41, "Cl 3p": 27, "the rest": 31}, "shares_of_the_highest_filled_state_percent": {"Cl 3p": 100}, "shares_of_the_lowest_empty_state_percent": {"Ga 4s": 35, "Cl 3p": 22, "the rest": 42}}, "structure": {"cell": {"a": 10.961, "b": 6.985, "c": 9.237}, "sites": [["Rb", "4c", 0.1835, 0.25, 0.181], ["Ga", "4c", 0.0696, 0.25, 0.6892], ["Cl", "4c", 0.2321, 0.25, 0.5541], ["Cl", "4c", 0.4012, 0.25, 0.9349], ["Cl", "8d", 0.077, -0.0008, 0.8298]], "relaxed_in": "r²SCAN+rVV10", "starting_structure": "a measured one from the Crystallography Open Database"}, "ground_state": {"method": "r²SCAN+rVV10", "program": "our DFT code", "energy_above_hull_meV_per_atom": 0, "magnetic_order": "none"}, "notes_on_the_results": {"notes": ["Part of Ga 4p lies far down, among the s bands, which pull its lower mark down to −14.2 eV, and can pull its centre too, which comes out at −6.48 eV, so neither is given as a value.", "The highest energy at which Rb 4p holds most of the states is −8.19 eV, and the next band begins 3.10 eV above that."]}, "run_times": {"this_property": ["Our DFT code, r²SCAN+rVV10 single point with density of states (24 atoms, 36 k-points, 240-point k-mesh for the density of states): 50 s on 16 vCPUs (AMD EPYC)."]}}